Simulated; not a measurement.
{"formula": "HfCrP", "space_group": "P-62m", "property": "relaxed structure and formation energy", "method": {"name": "r²SCAN", "program": "dft", "known_error": "On magnetic metals in our tests, it missed measured formation enthalpies by 0.08 eV per atom and volumes by 2% on average. Its competing phases and elements may have used any of our builds. Put on one zero, their energies agreed within 0.13 meV per atom in nine of ten, but about one magnetic run in fifty ended in another state."}, "notes": ["A learned potential took the relaxation's first steps, and DFT finished it. No distortion of lower symmetry was looked for, except any that an order of spins or orbitals brings, so the crystal may be unstable against one.", "The values with spin–orbit coupling rest on a further run, with no atom moved and the spins started along c. All the others leave it out.", "The hull is built from a list of measured and predicted phases of these elements, in the same method. Most of those were relaxed by a learned potential and then loosely by DFT, which in a few left the potential's cell as it was.", "In our tests the cohesive energies of 22 transition metals missed by 0.4 eV per atom on average, and a compound carries its elements' errors in proportion.", "The states at the Fermi level are averaged over about 0.1 eV.", "A label such as P1 counts that element's sites, in the structure's order.", "r²SCAN puts the magnetic metals Cr, Fe and Co too low in energy beside many of their compounds, so one that has been made can seem unstable, most of all where that element is among its competing phases. In our tests, the formation energies of CoSb, Co₂P, Zr₂Co, HfCo₂, FeGe, FeSi and Cr₃Si lay about 0.1 to 0.2 eV per atom above measured ones, but those of Pt's alloys with Cr or Fe (CrPt₃, FePt, FePt₃ and Fe₃Pt) lay about as far below.", "r²SCAN can give a metal moments that are too large, or that the real one lacks, and can choose the wrong order."], "values": {"formation_energy_eV_per_atom": -0.899, "energy_above_hull_meV_per_atom": 59, "cohesive_energy_eV_per_atom": 5.31, "band_gap_eV": 0.0, "states_at_fermi_level_per_eV_per_atom": 0.47, "unenhanced_sommerfeld_coefficient_mJ_per_K2_per_mol_of_atoms": 1.11, "density_g_per_cm3": 9.81, "volume_Å3_per_atom": 14.75, "magnetic_order": "ferromagnetic", "kind_of_order_is_decided_in_this_method": true, "net_moment_μB_per_formula_unit": 2.14, "formation_energy_with_spin_orbit_eV_per_atom": -0.9, "band_gap_with_spin_orbit_eV": 0.0, "states_at_fermi_level_with_spin_orbit_per_eV_per_atom": 0.46, "dimensions_of_bonding": 3, "is_polar": false, "nearest_neighbours_Å": {"Cr–P": 2.41, "Hf–P": 2.66}, "neighbours": {"Hf": "5 P (1 at 2.66 and 4 at 2.68 Å), 6 Cr (2 at 2.89 and 4 at 2.96 Å) and 4 Hf at 3.38 Å", "Cr": "4 P (2 at 2.41 and 2 at 2.50 Å), 2 Cr at 2.71 Å and 6 Hf (2 at 2.89 and 4 at 2.96 Å) [CrP₄ tetrahedron, angles 96 to 116°]", "P1": "6 Cr at 2.41 Å and 3 Hf at 2.66 Å [PCr₆Hf₃ tricapped trigonal prism]", "P2": "3 Cr at 2.50 Å and 6 Hf at 2.68 Å [PCr₃Hf₆ tricapped trigonal prism]"}, "lowest_mixture_of_other_formulas": [{"formula": "HfP", "space_group": "P6_3/mmc", "share_of_atoms": 0.667, "formation_energy_eV_per_atom": -1.437, "structure_is_from": "the Materials Project"}, {"formula": "Cr", "share_of_atoms": 0.333}], "energy_above_that_mixture_meV_per_atom": 59}, "structure": {"cell": {"a": 6.463, "c": 3.668}, "sites": [["Hf", "3f", 0.4119, 0, 0], ["Cr", "3g", 0.7577, 0, 0.5], ["P", "1a", 0, 0, 0], ["P", "2d", "1/3", "2/3", 0.5]], "relaxed_in": "r²SCAN", "before_relaxation": {"source": "a calculated one from the Open Quantum Materials Database", "space_group": "P-62m", "cell": {"a": 6.615, "c": 3.384}, "sites": [["Hf", "3f", 0.405, 0, 0], ["Cr", "3g", 0.7518, 0, 0.5], ["P", "1a", 0, 0, 0], ["P", "2d", "1/3", "2/3", 0.5]]}}, "notes_on_the_results": {"notes": ["Through its 5 P, Hf shares edges with 6 Hf and 6 Cr, and corners with 10 Hf (Hf–P–Hf 120 to 137°) and 6 Cr. Through its 4 P, Cr shares edges with 6 Hf and 2 Cr, and corners with 6 Hf and 10 Cr (Cr–P–Cr 99 to 142°).", "The formation energy is relative to hcp Hf, antiferromagnetic bcc Cr and black P (measured enthalpies usually start from red P or else from white P, which lies higher).", "Another structure of this formula, one from the Materials Project in space group Pnma, lies 47 meV per atom below the crystal. That structure has a formation energy of −0.946 eV per atom and 14.8 Å³ per atom, and is listed with 12 atoms in its primitive cell. On its own mesh of k-points, that structure's gap is zero in r²SCAN (a full calculation may find another magnetic order, and a gap that differs by about 1 eV)."]}, "run_times": {"relaxation_and_ground_state": ["The learned potential PET-OMat, first guess at the structure, which DFT may not use (9 atoms): 7 s on 4 vCPUs (Intel Xeon).", "r²SCAN single point, 25 runs: from 7 s (9 atoms, 297 k-points, light settings) to 38 s (9 atoms, 1,024 k-points, spin-polarised) on 4 vCPUs (Intel Xeon), summing to 9.3 min.", "r²SCAN single point, 16 runs (18 atoms, spin-polarised): from 20 s (180 k-points, light settings) to 95 s (512 k-points) on 16 vCPUs, summing to 14 min.", "r²SCAN relaxation, 10 runs (spin-polarised): from 17 s (9 atoms, 360 k-points, 3 steps) to 3.4 min (18 atoms, 144 k-points, 11 steps) on 16 vCPUs (Intel Xeon), summing to 13 min.", "r²SCAN single point, 3 runs (18 atoms, spin-polarised, light settings): from 3.8 min (216 k-points) to 17 min (198 k-points) on 16 vCPUs (Intel Xeon), summing to 26 min.", "r²SCAN single point with band energies (9 atoms, 896 k-points, bands at 148 k-points, spin-polarised): 37 s on 16 vCPUs (Intel Xeon).", "r²SCAN single point with density of states (9 atoms, 200 k-points, 1,600-point k-mesh for the density of states, spin-polarised): 14 s on 16 vCPUs (Intel Xeon).", "r²SCAN+SOC single point with density of states (9 atoms, 200 k-points, 1,600-point k-mesh for the density of states): 57 s on 16 vCPUs (Intel Xeon).", "Together these used 15 vCPU-hours."]}}